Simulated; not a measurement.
{"property": "hyperfine couplings of a paramagnetic defect, as ESR and ENDOR would see them", "host": "β-Ga₂O₃", "formula": "Ga2O3", "defect": "Mg on a site of Ga next to an interstitial Ga", "symbol": "Mg_Ga–Ga_i", "charge": 1, "spin_S": "1/2", "lies_on": "site 2 of Ga's 2 kinds (6 O at a mean 2.00 Å in the crystal)", "method": "Every coupling is calculated by DFT, and not measured, in the plane-wave PAW program VASP 6.6.1 (a patched build), with the tensors as in Szász, Hornos, Marsman and Gali (Phys. Rev. B 88, 075202). Each is under its method's name: the screened hybrid HSE06; DD-PBE0, an unscreened hybrid with a share of 1/ε∞ = 0.265 of exact exchange (with ε∞ from r²SCAN in our DFT code); the meta-GGA r²SCAN; or the GGA PBEsol. With less exact exchange a trapped carrier tends to spread further. The cell has 170 sites, on r²SCAN's lattice from our DFT code, with one mean-value k-point, a cutoff of 405 eV and the PAW files Ga_d_GW, Mg_pv and O. The starting structure and the spin came from an earlier search over sites, shapes and spins, in r²SCAN and HSE06 in our DFT code. HSE06 relaxed it at that spin, aiming at forces under 0.05 eV/Å. Each method was then made self-consistent at that one structure and spin, from HSE06's orbitals. To show the one k-point's error, which is probably smaller in the hybrids, PBEsol was also run on a 2×2×2 Monkhorst–Pack mesh. The contact term includes VASP's perturbative term for the core's polarisation at O, which VASP finds with a GGA's potential in every method. It leaves out the frozen core's polarisation at Ga and Mg. The calculation is scalar-relativistic, with no spin–orbit coupling, and so has no g shift and no orbital term. It has no vibrations either. Nuclear spins, moments and abundances are from EasySpin's table, after Stone (IAEA INDC(NDS)-0658 and 0650).", "lab_check": "For nuclei other than transition-metal guests' own, the method passed its check against 73 measured couplings of 45 centres: HSE06's median error in a coupling's size was 7%, with 65 within 30%. DD-PBE0's was 7%, r²SCAN's 10% and PBEsol's 19%. HSE06's median error in 16 measured quadrupole couplings' sizes was 8%, and 58 of 71 centres had the point group of their source's model. Signs weren't checked, and many of the measured values were read from abstracts or from others' tables. Another 8 measured centres have no finished calculation.", "known_error": "In tests in HSE06 on a few centres, the largest coupling of the atom with the most spin changed by up to 7% in a cell twice as large (5 centres, in SiC, AlN, Si₃N₄ and HfO₂), by up to 3% with a higher cutoff and finer grids (9 centres), and by under 1% when relaxed further (10). In the first two of those tests, weaker couplings changed by up to 11% and 6%. All of those were at the Γ point. For five more centres in smaller cells of InGaZnO₄, In₂O₃ and ZnO, three of them at a mean-value point, the higher cutoff and finer grids changed none by over 4%. In narrower gaps the spin reaches further, and the errors are larger: for Se⁺ in Si, in PBEsol, 512 sites on a mesh changed the nearest Si's coupling by about 20%, and a weaker one by over a factor of two. Each PAW file was tested on a few small radicals or free ions, against all-electron X2C in PySCF in the same functional, with the coupling's operator by our own code. Each isotope below has VASP's error in a for the worst test with s-like spin, and for the worst with pure p or d spin, whose a comes from polarisation alone, where there was such a test. Those errors are percentages of the all-electron HSE06 value, and a positive one lies on the side away from zero. With p or d spin, much of r²SCAN's and PBEsol's difference from HSE06 in a is this error in the core's treatment, so b and the atoms' spins compare the functionals more fairly. The field gradients weren't tested in that way. Quadrupole couplings of B, Zn, Ga, Ge and In may be somewhat off. Searching 61 defects again, with three times the random moves, found a lower state at 7 of their 183 stable charges (4%).", "definitions": "Couplings are for H = S·A·I, with the state's whole spin S, and include the sign of the isotope's magnetic moment. The isotropic part a is the contact term. The axial part b is half of the dipolar principal value of largest size, so an axial tensor has a + 2b along its axis and a − b across it. At g = 2, 28.0 MHz splits a line by 1 mT. Vzz is the electric field gradient's principal value of largest size, and η is |Vxx − Vyy|/|Vzz|. In the methods other than HSE06, b and Vzz are from the principal values whose axes lie nearest to HSE06's. An atom's spin is the net spin, in electrons, of all the space that is nearer to it than to any other atom, so a vacancy's is shared among its neighbours. The parts by angular momentum are those within its PAW sphere, which misses much of a diffuse orbital and can take in some of a neighbour's. Places are in Å from the defect's middle. They and the axes are in the Cartesian frame of the primitive cell below. A small v is a vacancy.", "notes": ["In the search this charge was never the lowest, at any Fermi level in the gap, so it would be seen only out of equilibrium, as after light or irradiation."], "structure_in_HSE06": {"in_words": "One Ga lies between the sites, with 4 O at 1.82 to 2.21 Å and 1 Ga at 2.48 Å. One Ga lies between the sites, with 4 O at 1.82 to 2.02 Å and 1 Ga at 2.48 Å. One Mg lies on a 6-fold site of Ga, with 6 O at 2.01 to 2.17 Å. A 6-fold site of Ga is empty, 1.03 Å from the Ga, 1.45 Å from the Ga and 3.06 Å from the Mg. A host's atom between the sites, with an empty site beside it, has sometimes just swung aside, with its bonds whole.", "atoms_as_element_x_y_z_spin": ["Ga -0.84 -0.75 0.76 0.30", "Ga 1.01 -0.78 -0.89 0.17", "Mg -0.09 2.30 0.05 0.00", "O 0.40 0.87 -1.33 0.09", "O -2.25 -0.76 -0.39 0.06", "O 0.36 -2.47 -1.30 0.08", "O -0.27 0.81 1.62 0.06", "O -0.28 -2.38 1.57 0.07", "O 2.07 -0.78 0.70 0.07", "O -2.07 2.24 -0.31 0.00", "O 0.32 3.87 -1.13 0.00", "O 2.62 -0.78 -2.10 0.00", "O 1.86 2.24 0.80 0.00", "O -0.23 3.87 1.49 0.00", "O -2.38 -0.77 2.34 0.00", "Ga 3.60 -0.76 -0.45 0.00"]}, "spin_on_all_atoms_by_element": {"HSE06": {"Ga": 0.51, "Mg": 0.0, "O": 0.49}, "DD-PBE0": {"Ga": 0.51, "Mg": 0.0, "O": 0.49}, "r²SCAN": {"Ga": 0.5, "Mg": 0.0, "O": 0.5}, "PBEsol": {"Ga": 0.46, "Mg": 0.0, "O": 0.54}, "PBEsol on the mesh": {"Ga": 0.46, "Mg": 0.0, "O": 0.54}}, "isotopes": {"⁶⁹Ga": {"I": "3/2", "γ/2π_MHz/T": 10.248, "Q_barn": 0.171, "natural_abundance_percent": 60.108, "tests_on_radicals": {"with s-like spin": {"all_electron_a_in_HSE06_MHz": 1783, "VASP's_error_percent": {"HSE06": -1, "r²SCAN": -3, "PBEsol": 0}}, "with pure p spin": {"all_electron_a_in_HSE06_MHz": -310, "VASP's_error_percent": {"HSE06": 22, "r²SCAN": 31, "PBEsol": 5}}, "VASP's_error_in_b_in_HSE06_percent": -2}}, "²⁵Mg": {"I": "5/2", "γ/2π_MHz/T": -2.608, "Q_barn": 0.199, "natural_abundance_percent": 10.0, "tests_on_radicals": {"with s-like spin": {"all_electron_a_in_HSE06_MHz": -177, "VASP's_error_percent": {"HSE06": 0, "r²SCAN": -6, "PBEsol": 0}}, "VASP's_error_in_b_in_HSE06_percent": 1}}, "¹⁷O": {"I": "5/2", "γ/2π_MHz/T": -5.774, "Q_barn": -0.0256, "natural_abundance_percent": 0.038, "tests_on_radicals": {"with s-like spin": {"all_electron_a_in_HSE06_MHz": -275, "VASP's_error_percent": {"HSE06": 3, "r²SCAN": 15, "PBEsol": 6}}, "with pure p spin": {"all_electron_a_in_HSE06_MHz": -58.8, "VASP's_error_percent": {"HSE06": 5, "r²SCAN": 69, "PBEsol": 19}}, "VASP's_error_in_b_in_HSE06_percent": 2}}}, "about_the_shells": "No symmetry was imposed on the runs. The approximate point group has those of the crystal's operations that keep the nearby atoms within 0.07 Å (0.2 Å in a flexible network, if its bonds match), and the main spins and their couplings within 15%, in HSE06 or on a mesh if one was run. Spins and tensors are averaged over it, since the supercell and its k-point often have less symmetry than the defect. Where they split like nuclei by more than that, the group found is too low. A shell is the nuclei of one element that lie about as far from the defect's middle and whose principal values match within about 5% of the largest, by symmetry or by chance. Its values are their mean, and its place, neighbours and axis are those of one of them. Only the defect's own atoms, those with the most spin and the most strongly coupled are given, and none that lies nearly as close to the defect's image in the next cell. The values are for one frozen structure, whose spin can be gathered on fewer atoms than ESR finds. A real centre that hops or tunnels between like distortions shows their average, and one on another of the host's sites may differ.", "approximate_point_group": "C1", "shells": [{"nucleus": "⁶⁹Ga", "count": 1, "role": "the defect's own and the one with the most spin in HSE06", "place_Å": "-0.84 -0.75 0.76", "neighbours": "4 O at 1.82 to 2.21 Å and 1 Ga at 2.48 Å", "spin_on_each_atom": {"HSE06": 0.3, "DD-PBE0": 0.302, "r²SCAN": 0.28, "PBEsol": 0.226, "PBEsol on the mesh": 0.227}, "spin_in_its_sphere_in_HSE06": {"s": 0.117, "p": 0.105, "d": 0.024}, "isotropic_a_MHz": {"HSE06": 2321, "DD-PBE0": 2335, "r²SCAN": 2234, "PBEsol": 1905, "PBEsol on the mesh": 1906}, "axial_b_MHz": {"HSE06": 76.3, "DD-PBE0": 77.7, "r²SCAN": 71.3, "PBEsol": 53.5, "PBEsol on the mesh": 53.7}, "principal_values_in_HSE06_MHz": [2474, 2247, 2243], "axis_of_b_in_HSE06": "0.74 -0.04 -0.68", "quadrupole_coupling_eQVzz/h_MHz": {"HSE06": -20.4, "DD-PBE0": -20.3, "r²SCAN": -20.9, "PBEsol": -24.6, "PBEsol on the mesh": -24.5}, "η_in_HSE06": 0.78}, {"nucleus": "⁶⁹Ga", "count": 1, "role": "the defect's own", "place_Å": "1.01 -0.78 -0.89", "from_the_nearest_atom_with_the_most_spin_Å": 2.48, "neighbours": "4 O at 1.82 to 2.02 Å and 1 Ga at 2.48 Å", "spin_on_each_atom": {"HSE06": 0.167, "DD-PBE0": 0.168, "r²SCAN": 0.154, "PBEsol": 0.127, "PBEsol on the mesh": 0.127}, "spin_in_its_sphere_in_HSE06": {"s": 0.039, "p": 0.051, "d": 0.031}, "isotropic_a_MHz": {"HSE06": 752, "DD-PBE0": 753, "r²SCAN": 736, "PBEsol": 690, "PBEsol on the mesh": 693}, "axial_b_MHz": {"HSE06": 47.3, "DD-PBE0": 48.2, "r²SCAN": 43.6, "PBEsol": 31.7, "PBEsol on the mesh": 31.5}, "principal_values_in_HSE06_MHz": [846, 708, 701], "axis_of_b_in_HSE06": "0.74 0.04 -0.67", "quadrupole_coupling_eQVzz/h_MHz": {"HSE06": -28.4, "DD-PBE0": -28.4, "r²SCAN": -27.7, "PBEsol": -29.3, "PBEsol on the mesh": -29.4}, "η_in_HSE06": 0.3}, {"nucleus": "²⁵Mg", "count": 1, "role": "the defect's own", "place_Å": "-0.09 2.30 0.05", "from_the_nearest_atom_with_the_most_spin_Å": 3.22, "neighbours": "6 O at 2.01 to 2.17 Å", "spin_on_each_atom": {"HSE06": 0.0, "DD-PBE0": 0.0, "r²SCAN": 0.0, "PBEsol": 0.001, "PBEsol on the mesh": 0.001}, "isotropic_a_MHz": {"HSE06": 0.07, "DD-PBE0": 0.09, "r²SCAN": -0.01, "PBEsol": -0.41, "PBEsol on the mesh": -0.37}, "axial_b_MHz": {"HSE06": -0.1, "DD-PBE0": -0.1, "r²SCAN": -0.08, "PBEsol": -0.08, "PBEsol on the mesh": -0.08}, "principal_values_in_HSE06_MHz": [0.2, 0.12, -0.12], "axis_of_b_in_HSE06": "-0.08 0.99 0.10", "quadrupole_coupling_eQVzz/h_MHz": {"HSE06": -2.75, "DD-PBE0": -2.73, "r²SCAN": -2.9, "PBEsol": -2.76, "PBEsol on the mesh": -2.74}, "η_in_HSE06": 0.9}, {"nucleus": "¹⁷O", "count": 1, "place_Å": "0.36 -2.47 -1.30", "from_the_nearest_atom_with_the_most_spin_Å": 2.94, "neighbours": "3 Ga at 1.85 to 1.97 Å", "spin_on_each_atom": {"HSE06": 0.083, "DD-PBE0": 0.084, "r²SCAN": 0.082, "PBEsol": 0.075, "PBEsol on the mesh": 0.075}, "spin_in_its_sphere_in_HSE06": {"s": 0.01, "p": 0.059}, "isotropic_a_MHz": {"HSE06": -85.6, "DD-PBE0": -85.9, "r²SCAN": -86.3, "PBEsol": -79.2, "PBEsol on the mesh": -79.1}, "core's_part_of_a_in_HSE06_MHz": 9.05, "axial_b_MHz": {"HSE06": -12.6, "DD-PBE0": -12.7, "r²SCAN": -12.4, "PBEsol": -10.4, "PBEsol on the mesh": -10.4}, "principal_values_in_HSE06_MHz": [-111, -73.2, -73.0], "axis_of_b_in_HSE06": "-0.20 0.84 0.50", "quadrupole_coupling_eQVzz/h_MHz": {"HSE06": 5.86, "DD-PBE0": 5.85, "r²SCAN": 5.66, "PBEsol": 5.68, "PBEsol on the mesh": 5.66}, "η_in_HSE06": 0.31}, {"nucleus": "¹⁷O", "count": 1, "place_Å": "0.40 0.87 -1.33", "from_the_nearest_atom_with_the_most_spin_Å": 2.92, "neighbours": "2 Ga at 1.82 Å and 1 Mg at 2.05 Å", "spin_on_each_atom": {"HSE06": 0.092, "DD-PBE0": 0.092, "r²SCAN": 0.091, "PBEsol": 0.083, "PBEsol on the mesh": 0.083}, "spin_in_its_sphere_in_HSE06": {"s": 0.009, "p": 0.068}, "isotropic_a_MHz": {"HSE06": -78.5, "DD-PBE0": -79.1, "r²SCAN": -79.5, "PBEsol": -67.9, "PBEsol on the mesh": -68.0}, "core's_part_of_a_in_HSE06_MHz": 10.7, "axial_b_MHz": {"HSE06": -14.4, "DD-PBE0": -14.5, "r²SCAN": -14.3, "PBEsol": -12.1, "PBEsol on the mesh": -12.1}, "principal_values_in_HSE06_MHz": [-107, -64.3, -63.9], "axis_of_b_in_HSE06": "0.24 0.85 -0.48", "quadrupole_coupling_eQVzz/h_MHz": {"HSE06": 4.84, "DD-PBE0": 4.84, "r²SCAN": 4.63, "PBEsol": 4.6, "PBEsol on the mesh": 4.58}, "η_in_HSE06": 0.41}, {"nucleus": "¹⁷O", "count": 1, "place_Å": "-2.25 -0.76 -0.39", "from_the_nearest_atom_with_the_most_spin_Å": 1.82, "neighbours": "3 Ga at 1.82 to 1.84 Å", "spin_on_each_atom": {"HSE06": 0.057, "DD-PBE0": 0.057, "r²SCAN": 0.055, "PBEsol": 0.051, "PBEsol on the mesh": 0.051}, "spin_in_its_sphere_in_HSE06": {"s": 0.01, "p": 0.037}, "isotropic_a_MHz": {"HSE06": -88.3, "DD-PBE0": -88.5, "r²SCAN": -88.1, "PBEsol": -82.4, "PBEsol on the mesh": -81.1}, "core's_part_of_a_in_HSE06_MHz": 4.82, "axial_b_MHz": {"HSE06": -7.96, "DD-PBE0": -8.09, "r²SCAN": -7.72, "PBEsol": -6.47, "PBEsol on the mesh": -6.58}, "principal_values_in_HSE06_MHz": [-104, -80.4, -80.3], "axis_of_b_in_HSE06": "0.97 -0.02 0.24", "quadrupole_coupling_eQVzz/h_MHz": {"HSE06": 6.2, "DD-PBE0": 6.19, "r²SCAN": 6.09, "PBEsol": 6.21, "PBEsol on the mesh": 6.21}, "η_in_HSE06": 0.01}, {"nucleus": "¹⁷O", "count": 1, "place_Å": "-0.28 -2.38 1.57", "from_the_nearest_atom_with_the_most_spin_Å": 1.91, "neighbours": "4 Ga at 1.90 to 2.11 Å", "spin_on_each_atom": {"HSE06": 0.065, "DD-PBE0": 0.066, "r²SCAN": 0.063, "PBEsol": 0.059, "PBEsol on the mesh": 0.059}, "spin_in_its_sphere_in_HSE06": {"s": 0.009, "p": 0.046}, "isotropic_a_MHz": {"HSE06": -78.4, "DD-PBE0": -78.4, "r²SCAN": -79.2, "PBEsol": -76.8, "PBEsol on the mesh": -76.5}, "core's_part_of_a_in_HSE06_MHz": 6.79, "axial_b_MHz": {"HSE06": -9.72, "DD-PBE0": -9.86, "r²SCAN": -9.34, "PBEsol": -7.93, "PBEsol on the mesh": -7.97}, "principal_values_in_HSE06_MHz": [-97.9, -68.8, -68.6], "axis_of_b_in_HSE06": "-0.03 0.79 -0.62", "quadrupole_coupling_eQVzz/h_MHz": {"HSE06": 1.87, "DD-PBE0": 1.86, "r²SCAN": 1.84, "PBEsol": 2.0, "PBEsol on the mesh": 1.99}, "η_in_HSE06": 0.65}, {"nucleus": "¹⁷O", "count": 1, "place_Å": "2.07 -0.78 0.70", "from_the_nearest_atom_with_the_most_spin_Å": 2.92, "neighbours": "4 Ga at 1.91 to 2.19 Å", "spin_on_each_atom": {"HSE06": 0.068, "DD-PBE0": 0.068, "r²SCAN": 0.066, "PBEsol": 0.061, "PBEsol on the mesh": 0.062}, "spin_in_its_sphere_in_HSE06": {"s": 0.009, "p": 0.046}, "isotropic_a_MHz": {"HSE06": -77.9, "DD-PBE0": -78.1, "r²SCAN": -79.0, "PBEsol": -75.4, "PBEsol on the mesh": -74.8}, "core's_part_of_a_in_HSE06_MHz": 6.76, "axial_b_MHz": {"HSE06": -9.64, "DD-PBE0": -9.76, "r²SCAN": -9.39, "PBEsol": -7.91, "PBEsol on the mesh": -8.13}, "principal_values_in_HSE06_MHz": [-97.2, -68.3, -68.3], "axis_of_b_in_HSE06": "0.89 0.01 0.46", "quadrupole_coupling_eQVzz/h_MHz": {"HSE06": -2.81, "DD-PBE0": -2.81, "r²SCAN": -2.64, "PBEsol": -2.55, "PBEsol on the mesh": -2.53}, "η_in_HSE06": 0.59}], "agreement_between_methods": {"about": "Each is against HSE06. The overlap is 1 − Σ|s − s′|/Σ(|s| + |s′|) over all atoms, and is 1 where their spins are the same. The counts and the mean are over the shells above that have a principal value of 5 MHz or more in HSE06, and the mean is of the changes' sizes, in the principal value whose axis lies nearest to that of HSE06's largest. DD-PBE0 has nearly HSE06's share of exact exchange in this host, so their agreement is little test.", "DD-PBE0": {"overlap_of_the_atoms'_spins": 0.99, "shells_with_the_same_sign_of_a": "7 of 7", "same_strongest_shell": true, "mean_change_in_the_largest_principal_value_percent": 0}, "r²SCAN": {"overlap_of_the_atoms'_spins": 0.96, "shells_with_the_same_sign_of_a": "7 of 7", "same_strongest_shell": true, "mean_change_in_the_largest_principal_value_percent": 1}, "PBEsol": {"overlap_of_the_atoms'_spins": 0.84, "shells_with_the_same_sign_of_a": "7 of 7", "same_strongest_shell": true, "mean_change_in_the_largest_principal_value_percent": 11}}, "host_crystal": {"space_group": "C2/m", "primitive_cell_Å": ["0.0000 3.0398 0.0000", "-1.3888 0.0000 5.6410", "6.1283 -1.5199 0.0022"], "supercell_matrix": [[-2, -2, -1], [-4, 1, 0], [1, -1, -2]], "nearest_image_Å": 12.6}, "run_times": ["a rough start in PBEsol or PBEsol+U, an HSE06 relaxation, and the couplings in HSE06 and then in the three other methods, and in PBEsol on a mesh, in VASP (171 atoms): 13,191 s on 32 vCPUs (Intel Xeon)."]}